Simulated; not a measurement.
{"formula": "LiGeNbO5", "space_group": "Pnma", "property": "infrared spectrum", "method": {"name": "r²SCAN, from the harmonic vibrations at Γ and the Born charges", "program": "dft", "known_error": "In our tests of r²SCAN on 200 measured infrared and Raman lines of 41 crystals, half of the frequencies were within 1.6% and nine in ten within 7%, soft ones worst, but no intensity was compared with a measurement."}, "notes": ["By symmetry, the optical modes are 13Ag + 8B1g + 13B2g + 8B3g, seen in Raman spectra alone; 15B1u + 10B2u + 15B3u, seen in infrared spectra alone; and 11Au, seen in neither.", "Only a few kinds of bond are examined in naming a mode's motion, so it may also stretch others.", "The lines are at their harmonic, transverse frequencies. Stability away from Γ wasn't calculated. Intensities are areas, averaged over directions and for a mole of the formula as it's written. A relative one has the largest as 100, and is null where symmetry forbids the line. Brackets give the direction of the field that is absorbed. Only the main shares of the kinetic energy are given.", "The remaining notes are on the crystal's structure and ground state.", "In a wide-gap oxide of Ti, V, Nb, Ta, Mo or W, the gap in r²SCAN is typically 0 to 15% below the measured edge of absorption, by our tests."], "structure": {"cell": {"a": 7.77, "b": 6.713, "c": 7.519}, "sites": [["Li", "4a", 0, 0, 0], ["Ge", "4c", 0.1304, 0.25, 0.3671], ["Nb", "4c", 0.3381, 0.25, 0.7729], ["O", "4c", 0.1148, 0.25, 0.8369], ["O", "4c", 0.3152, 0.25, 0.4997], ["O", "4c", 0.444, 0.25, 0.0008], ["O", "8d", 0.1245, 0.0399, 0.232]], "relaxed_in": "r²SCAN", "starting_structure": "a measured one from the Crystallography Open Database"}, "values": {"infrared_active_lines": 40, "strongest_line_cm-1": 692, "its_intensity_km_per_mol": 2072, "total_intensity_km_per_mol": 8469, "highest_polar_longitudinal_frequency_cm-1": 980, "lines": [{"frequency_cm-1": 58, "symmetry": "Au", "relative_intensity": null, "raman_active": false, "kinetic_energy": "O 55%, Nb 25%"}, {"frequency_cm-1": 72, "symmetry": "B3g", "relative_intensity": null, "raman_active": true, "kinetic_energy": "O 66%, Ge 31%"}, {"frequency_cm-1": 97, "symmetry": "B1g", "relative_intensity": null, "raman_active": true, "kinetic_energy": "Nb 55%, O 27%, Ge 18%"}, {"frequency_cm-1": 102, "symmetry": "Ag", "relative_intensity": null, "raman_active": true, "kinetic_energy": "Ge 39%, Nb 35%, O 26%"}, {"frequency_cm-1": 107, "symmetry": "B3g", "relative_intensity": null, "raman_active": true, "kinetic_energy": "O 52%, Nb 33%, Ge 15%"}, {"frequency_cm-1": 113, "symmetry": "B2u (∥ b)", "relative_intensity": 0, "raman_active": false, "kinetic_energy": "Li 68%, O 30%"}, {"frequency_cm-1": 121, "symmetry": "B1g", "relative_intensity": null, "raman_active": true, "kinetic_energy": "O 80%, Ge 20%"}, {"frequency_cm-1": 122, "symmetry": "Au", "relative_intensity": null, "raman_active": false, "kinetic_energy": "O 32%, Nb 24%, Ge 23%"}, {"frequency_cm-1": 125, "symmetry": "B3u (∥ a)", "relative_intensity": 0, "raman_active": false, "kinetic_energy": "Nb 60%, O 23%"}, {"frequency_cm-1": 125, "symmetry": "B1u (∥ c)", "relative_intensity": 0, "raman_active": false, "kinetic_energy": "Ge 33%, Nb 26%, Li 24%"}, {"frequency_cm-1": 137, "symmetry": "B2g", "relative_intensity": null, "raman_active": true, "kinetic_energy": "Nb 42%, Ge 31%, O 27%"}, {"frequency_cm-1": 143, "symmetry": "Ag", "relative_intensity": null, "raman_active": true, "kinetic_energy": "Nb 54%, O 25%, Ge 22%"}, {"frequency_cm-1": 159, "symmetry": "B1u (∥ c)", "relative_intensity": 0, "raman_active": false, "kinetic_energy": "Li 49%, O 43%"}, {"frequency_cm-1": 161, "symmetry": "B3g", "relative_intensity": null, "raman_active": true, "kinetic_energy": "O 79%, Nb 21%"}, {"frequency_cm-1": 162, "symmetry": "Au", "relative_intensity": null, "raman_active": false, "kinetic_energy": "Li 64%, O 30%"}, {"frequency_cm-1": 165, "symmetry": "B2g", "relative_intensity": null, "raman_active": true, "kinetic_energy": "Ge 50%, O 42%"}, {"frequency_cm-1": 166, "symmetry": "B3u (∥ a)", "relative_intensity": 0, "raman_active": false, "kinetic_energy": "Li 39%, O 38%, Nb 17%"}, {"frequency_cm-1": 183, "symmetry": "B1u (∥ c)", "relative_intensity": 0, "raman_active": false, "kinetic_energy": "O 40%, Nb 29%, Ge 28%"}, {"frequency_cm-1": 185, "symmetry": "B3u (∥ a)", "relative_intensity": 2, "raman_active": false, "kinetic_energy": "Li 33%, O 30%, Ge 29%"}, {"frequency_cm-1": 188, "symmetry": "Ag", "relative_intensity": null, "raman_active": true, "kinetic_energy": "Nb 50%, O 49%"}, {"frequency_cm-1": 192, "symmetry": "B2g", "relative_intensity": null, "raman_active": true, "kinetic_energy": "Nb 36%, O 33%, Ge 30%"}, {"frequency_cm-1": 197, "symmetry": "Au", "relative_intensity": null, "raman_active": false, "kinetic_energy": "Li 87%"}, {"frequency_cm-1": 197, "symmetry": "B2u (∥ b)", "relative_intensity": 5, "raman_active": false, "kinetic_energy": "Li 85%"}, {"frequency_cm-1": 199, "symmetry": "B2u (∥ b)", "relative_intensity": 0, "raman_active": false, "kinetic_energy": "O 52%, Li 31%"}, {"frequency_cm-1": 200, "symmetry": "B1u (∥ c)", "relative_intensity": 1, "raman_active": false, "kinetic_energy": "Li 53%, O 23%"}, {"frequency_cm-1": 208, "symmetry": "Ag", "relative_intensity": null, "raman_active": true, "kinetic_energy": "Ge 56%, O 35%"}, {"frequency_cm-1": 228, "symmetry": "B3u (∥ a)", "relative_intensity": 0, "raman_active": false, "kinetic_energy": "O 44%, Ge 43%"}, {"frequency_cm-1": 237, "symmetry": "Au", "relative_intensity": null, "raman_active": false, "kinetic_energy": "O 80%"}, {"frequency_cm-1": 240, "symmetry": "B2u (∥ b)", "relative_intensity": 17, "raman_active": false, "kinetic_energy": "O 86%"}, {"frequency_cm-1": 240, "symmetry": "B1g", "relative_intensity": null, "raman_active": true, "kinetic_energy": "O 77%, Ge 16%"}, {"frequency_cm-1": 241, "symmetry": "Ag", "relative_intensity": null, "raman_active": true, "kinetic_energy": "O 89%"}, {"frequency_cm-1": 250, "symmetry": "B2g", "relative_intensity": null, "raman_active": true, "kinetic_energy": "O 87%"}, {"frequency_cm-1": 259, "symmetry": "B3u (∥ a)", "relative_intensity": 34, "raman_active": false, "kinetic_energy": "O 70%, Li 21%"}, {"frequency_cm-1": 260, "symmetry": "B2u (∥ b)", "relative_intensity": 5, "raman_active": false, "kinetic_energy": "O 92%"}, {"frequency_cm-1": 261, "symmetry": "B1u (∥ c)", "relative_intensity": 5, "raman_active": false, "kinetic_energy": "O 63%, Li 20%, Ge 17%"}, {"frequency_cm-1": 266, "symmetry": "B3u (∥ a)", "relative_intensity": 3, "raman_active": false, "kinetic_energy": "Li 55%, Nb 18%"}, {"frequency_cm-1": 268, "symmetry": "B1g", "relative_intensity": null, "raman_active": true, "kinetic_energy": "O 88%"}, {"frequency_cm-1": 270, "symmetry": "Au", "relative_intensity": null, "raman_active": false, "kinetic_energy": "O 60%, Ge 19%"}, {"frequency_cm-1": 278, "symmetry": "B2g", "relative_intensity": null, "raman_active": true, "kinetic_energy": "Nb 46%, O 36%, Ge 17%"}, {"frequency_cm-1": 281, "symmetry": "B3g", "relative_intensity": null, "raman_active": true, "kinetic_energy": "O 93%"}, {"frequency_cm-1": 283, "symmetry": "B2u (∥ b)", "relative_intensity": 22, "raman_active": false, "kinetic_energy": "O 78%"}, {"frequency_cm-1": 291, "symmetry": "Au", "relative_intensity": null, "raman_active": false, "kinetic_energy": "O 93%"}, {"frequency_cm-1": 297, "symmetry": "B3u (∥ a)", "relative_intensity": 2, "raman_active": false, "kinetic_energy": "O 59%, Li 24%, Nb 15%"}, {"frequency_cm-1": 315, "symmetry": "Ag", "relative_intensity": null, "raman_active": true, "kinetic_energy": "O 77%"}, {"frequency_cm-1": 326, "symmetry": "B2g", "relative_intensity": null, "raman_active": true, "kinetic_energy": "O 88%"}, {"frequency_cm-1": 331, "symmetry": "B1g", "relative_intensity": null, "raman_active": true, "kinetic_energy": "O 98%"}, {"frequency_cm-1": 345, "symmetry": "B1u (∥ c)", "relative_intensity": 3, "raman_active": false, "kinetic_energy": "O 42%, Nb 36%, Li 17%"}, {"frequency_cm-1": 351, "symmetry": "B2u (∥ b)", "relative_intensity": 4, "raman_active": false, "kinetic_energy": "O 66%, Li 17%"}, {"frequency_cm-1": 357, "symmetry": "B1u (∥ c)", "relative_intensity": 1, "raman_active": false, "kinetic_energy": "O 88%"}, {"frequency_cm-1": 365, "symmetry": "B3g", "relative_intensity": null, "raman_active": true, "kinetic_energy": "O 83%"}, {"frequency_cm-1": 384, "symmetry": "B1g", "relative_intensity": null, "raman_active": true, "kinetic_energy": "O 99%"}, {"frequency_cm-1": 385, "symmetry": "B2g", "relative_intensity": null, "raman_active": true, "kinetic_energy": "O 90%"}, {"frequency_cm-1": 388, "symmetry": "Au", "relative_intensity": null, "raman_active": false, "kinetic_energy": "O 80%, Li 17%"}, {"frequency_cm-1": 389, "symmetry": "B3g", "relative_intensity": null, "raman_active": true, "kinetic_energy": "O 80%, Ge 17%"}, {"frequency_cm-1": 397, "symmetry": "Ag", "relative_intensity": null, "raman_active": true, "kinetic_energy": "O 98%"}, {"frequency_cm-1": 409, "symmetry": "B1u (∥ c)", "relative_intensity": 41, "raman_active": false, "kinetic_energy": "O 57%, Nb 26%, Li 16%"}, {"frequency_cm-1": 413, "symmetry": "B3u (∥ a)", "relative_intensity": 0, "raman_active": false, "kinetic_energy": "O 69%, Li 20%"}, {"frequency_cm-1": 416, "symmetry": "Au", "relative_intensity": null, "raman_active": false, "kinetic_energy": "O 66%", "motion": "stretches Nb–O"}, {"frequency_cm-1": 421, "symmetry": "B2u (∥ b)", "relative_intensity": 21, "raman_active": false, "kinetic_energy": "O 65%", "motion": "stretches Nb–O"}, {"frequency_cm-1": 426, "symmetry": "B3g", "relative_intensity": null, "raman_active": true, "kinetic_energy": "O 60%, Nb 27%", "motion": "stretches Nb–O"}, {"frequency_cm-1": 446, "symmetry": "Ag", "relative_intensity": null, "raman_active": true, "kinetic_energy": "O 61%, Ge 23%, Nb 17%"}, {"frequency_cm-1": 447, "symmetry": "B1u (∥ c)", "relative_intensity": 4, "raman_active": false, "kinetic_energy": "O 43%, Li 28%, Ge 22%"}, {"frequency_cm-1": 456, "symmetry": "B2g", "relative_intensity": null, "raman_active": true, "kinetic_energy": "O 62%, Ge 32%"}, {"frequency_cm-1": 459, "symmetry": "B1g", "relative_intensity": null, "raman_active": true, "kinetic_energy": "O 44%, Nb 36%, Ge 20%", "motion": "stretches Nb–O"}, {"frequency_cm-1": 459, "symmetry": "B3u (∥ a)", "relative_intensity": 1, "raman_active": false, "kinetic_energy": "O 61%, Ge 19%"}, {"frequency_cm-1": 459, "symmetry": "B1u (∥ c)", "relative_intensity": 4, "raman_active": false, "kinetic_energy": "Li 58%, O 28%"}, {"frequency_cm-1": 475, "symmetry": "Ag", "relative_intensity": null, "raman_active": true, "kinetic_energy": "O 72%, Ge 18%"}, {"frequency_cm-1": 477, "symmetry": "Au", "relative_intensity": null, "raman_active": false, "kinetic_energy": "Li 70%"}, {"frequency_cm-1": 478, "symmetry": "B3u (∥ a)", "relative_intensity": 2, "raman_active": false, "kinetic_energy": "Li 51%, O 43%"}, {"frequency_cm-1": 480, "symmetry": "B2u (∥ b)", "relative_intensity": 0, "raman_active": false, "kinetic_energy": "Li 71%, Nb 16%"}, {"frequency_cm-1": 492, "symmetry": "B3u (∥ a)", "relative_intensity": 0, "raman_active": false, "kinetic_energy": "O 51%, Li 25%"}, {"frequency_cm-1": 498, "symmetry": "B1u (∥ c)", "relative_intensity": 3, "raman_active": false, "kinetic_energy": "O 65%, Li 18%"}, {"frequency_cm-1": 540, "symmetry": "B2g", "relative_intensity": null, "raman_active": true, "kinetic_energy": "O 70%, Nb 16%"}, {"frequency_cm-1": 687, "symmetry": "Ag", "relative_intensity": null, "raman_active": true, "kinetic_energy": "O 87%", "motion": "stretches Nb–O and Ge–O"}, {"frequency_cm-1": 692, "symmetry": "B3u (∥ a)", "relative_intensity": 100, "raman_active": false, "kinetic_energy": "O 87%", "motion": "stretches Nb–O"}, {"frequency_cm-1": 721, "symmetry": "B1u (∥ c)", "relative_intensity": 30, "raman_active": false, "kinetic_energy": "O 86%", "motion": "stretches Ge–O"}, {"frequency_cm-1": 745, "symmetry": "B2g", "relative_intensity": null, "raman_active": true, "kinetic_energy": "O 86%", "motion": "stretches Ge–O and Nb–O"}, {"frequency_cm-1": 746, "symmetry": "Ag", "relative_intensity": null, "raman_active": true, "kinetic_energy": "O 89%", "motion": "stretches Ge–O and Nb–O"}, {"frequency_cm-1": 756, "symmetry": "Au", "relative_intensity": null, "raman_active": false, "kinetic_energy": "O 87%", "motion": "stretches Ge–O"}, {"frequency_cm-1": 758, "symmetry": "B1g", "relative_intensity": null, "raman_active": true, "kinetic_energy": "O 87%", "motion": "stretches Ge–O"}, {"frequency_cm-1": 758, "symmetry": "B3g", "relative_intensity": null, "raman_active": true, "kinetic_energy": "O 88%", "motion": "stretches Ge–O"}, {"frequency_cm-1": 759, "symmetry": "B2u (∥ b)", "relative_intensity": 72, "raman_active": false, "kinetic_energy": "O 88%", "motion": "stretches Ge–O"}, {"frequency_cm-1": 762, "symmetry": "B3u (∥ a)", "relative_intensity": 1, "raman_active": false, "kinetic_energy": "O 90%", "motion": "stretches Nb–O and Ge–O"}, {"frequency_cm-1": 770, "symmetry": "B2g", "relative_intensity": null, "raman_active": true, "kinetic_energy": "O 93%", "motion": "stretches Ge–O and Nb–O"}, {"frequency_cm-1": 780, "symmetry": "Ag", "relative_intensity": null, "raman_active": true, "kinetic_energy": "O 93%", "motion": "stretches Ge–O and Nb–O"}, {"frequency_cm-1": 796, "symmetry": "B1u (∥ c)", "relative_intensity": 8, "raman_active": false, "kinetic_energy": "O 83%", "motion": "stretches Nb–O"}, {"frequency_cm-1": 874, "symmetry": "B2g", "relative_intensity": null, "raman_active": true, "kinetic_energy": "O 92%", "motion": "stretches Nb–O and Ge–O"}, {"frequency_cm-1": 890, "symmetry": "B1u (∥ c)", "relative_intensity": 7, "raman_active": false, "kinetic_energy": "O 96%", "motion": "stretches Ge–O and Nb–O"}, {"frequency_cm-1": 893, "symmetry": "B3u (∥ a)", "relative_intensity": 1, "raman_active": false, "kinetic_energy": "O 98%", "motion": "stretches Ge–O and Nb–O"}, {"frequency_cm-1": 921, "symmetry": "Ag", "relative_intensity": null, "raman_active": true, "kinetic_energy": "O 100%", "motion": "stretches Ge–O and Nb–O"}, {"frequency_cm-1": 921, "symmetry": "B3u (∥ a)", "relative_intensity": 2, "raman_active": false, "kinetic_energy": "O 91%", "motion": "stretches Ge–O and Nb–O"}, {"frequency_cm-1": 951, "symmetry": "B1u (∥ c)", "relative_intensity": 6, "raman_active": false, "kinetic_energy": "O 93%", "motion": "stretches Nb–O"}, {"frequency_cm-1": 959, "symmetry": "B2g", "relative_intensity": null, "raman_active": true, "kinetic_energy": "O 94%", "motion": "stretches Nb–O and Ge–O"}]}, "ground_state": {"method": "r²SCAN", "program": "dft", "energy_above_hull_meV_per_atom": 5, "magnetic_order": "none"}, "notes_on_the_results": {"notes": ["The Born charges, as means over directions and each element's atoms, are 1.18 for Li, 3.97 for Ge, 5.88 for Nb and −2.21 for O. A line's dipole needn't follow from the mean Born charges, since their principal values run from 0.88 to 1.44 for Li and from −4.55 to −1.03 for O."]}, "run_times": {"this_property": ["r²SCAN DFPT Γ-point phonons, permittivity and Born charges with their ground state (32 atoms, 36 k-points, further k-points of its own for the field's response): 1.9 min on 16 vCPUs (Intel Xeon)."]}}